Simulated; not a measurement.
{"formula": "Ca3(PO4)2", "space_group": "Amm2", "property": "refractive index and optical absorption", "method": {"name": "r²SCAN by independent particles, moved to HSE06's gap, without excitons, local fields, phonons or spin–orbit coupling", "program": "dft", "known_error": "In our tests on 54 crystals with direct gaps over 1.2 eV, it missed the refractive index measured below the gap by 3% on average, while Abbe numbers were about a quarter too high, and absorption near the edge was often only half the measured."}, "notes": ["The onsets share the error of HSE06's gap. In our tests on 19 crystals other than halides to which it gave over 6 eV, HSE06 missed the measured gap, mostly an edge of absorption, by 0.65 eV on average, and was usually too narrow.", "The remaining notes are on the crystal's structure and ground state.", "The gap in r²SCAN is typically 20 to 30% too narrow, by our tests."], "caution": "The crystal's structure or ground state is in some doubt; see the notes after the results.", "structure": {"cell": {"a": 7.159, "b": 5.564, "c": 8.806}, "sites": [["Ca", "2a", 0, 0, 0], ["Ca", "4c", 0.2716, 0, 0.3161], ["P", "2a", 0, 0, 0.6576], ["P", "2b", 0.5, 0, 0.9564], ["O", "4c", 0.1726, 0, 0.5592], ["O", "4c", 0.3193, 0, 0.0534], ["O", "4d", 0, 0.2262, 0.7657], ["O", "4e", 0.5, 0.2263, 0.8559]], "relaxed_in": "r²SCAN", "starting_structure": "a calculated one from the Materials Project"}, "values": {"refractive_index_at_long_wavelengths": 1.63, "electronic_permittivity": 2.66, "refractive_index_at_589_nm": 1.64, "refractive_index_at_589_nm_by_polarisation": {"along a": 1.65, "along b": 1.63, "along c": 1.65}, "birefringence_at_long_wavelengths": 0.019, "birefringence_at_589_nm": 0.019, "abbe_number": 68, "onset_of_direct_absorption_at_1_per_μm_eV": 6.98, "onset_above_band_gap_eV": 0.58, "onset_of_direct_absorption_at_10_per_μm_eV": 7.75, "direct_absorption_at_589_nm_per_μm": 0, "efficiency_of_an_ideal_solar_cell_0.5_μm_thick_by_direct_absorption_percent": 0.0}, "measured": ["Measured on Ca3(PO4)2 (β (whitlockite), R3c): refractive index 1.629 (at 589 nm).", "Measured on Ca3(PO4)2 (whitlockite, R3c): refractive index 1.629 (single crystal, at 589 nm, in the basal plane, natural crystal, minor Fe, Mg, Mn for Ca).", "Measured on Ca3(PO4)2 (whitlockite, R3c): refractive index 1.626 (at 589 nm, along c).", "Measured on Ca3(PO4)2 (β, R3c): refractive index 1.622 (at 589 nm, in the basal plane).", "Measured on Ca3(PO4)2 (whitlockite, R3c): refractive index 1.626 (single crystal, at 589 nm, along c, natural crystal, minor Fe, Mg, Mn for Ca).", "Measured on Ca3(PO4)2 (α, P21/c): size of the birefringence 0.003."], "ground_state": {"method": "r²SCAN", "program": "dft", "energy_above_hull_meV_per_atom": 89, "magnetic_order": "none"}, "notes_on_the_results": {"notes": ["Every transition is moved up by 1.11 eV, which makes the least direct gap 6.44 eV, as in HSE06. The band gap in HSE06 is 6.40 eV, and without phonons nothing is absorbed between the two.", "The transition across r²SCAN's least direct gap, at Γ, is weak: its Kane energy 2|p|²/m is 0.20 eV, as a mean over polarisations (0.00 along a, 0.60 along b and 0.00 along c). The first transition at that point whose mean Kane energy is 1 eV or more lies 1.10 eV higher.", "Direct absorption that is under 1 per μm, but can still matter in a thick piece, begins at the least direct gap of 6.44 eV.", "Some polarisation reaches 1 per μm at 6.61 eV, and at 7.52 eV all of them do, a spread of 0.91 eV. By axis, it is first reached at 7.09 eV along a, 6.61 eV along b and 7.52 eV along c.", "Up to 13 eV, the mean ε₂, smoothed by 0.1 eV, has peaks of 3.1 at 10.2 eV, 3.5 at 11.1 eV and 3.2 at 12.3 eV.", "The remaining notes are on the crystal's structure and ground state.", "The crystal's relaxation began in space group C2 with 13 atoms in the primitive cell, and ended within 0.03 Å of the higher symmetry of space group Amm2.", "The crystal lies 89 meV per atom above another structure of this formula, one from the Materials Project in space group R3.", "Another structure of this formula, a measured one (COD 9005865) in space group R-3m, lies 75 meV per atom below the crystal."]}, "run_times": {"this_property": ["HSE06 single point with band energies (13 atoms, 30 k-points, bands at 4 k-points): 23 s on 16 vCPUs (Intel Xeon).", "r²SCAN single point with independent-particle optics (13 atoms, 96 k-points, 48-point k-mesh for the optics, 98 bands, k·p interpolation between the k-points): 61 s on 4 vCPUs (Intel Xeon).", "r²SCAN single point with independent-particle optics (13 atoms, 96 k-points, 1 k-point for the optics, 40 empty bands): 27 s on 4 vCPUs (Intel Xeon).", "Together these used 12 vCPU-minutes."]}}